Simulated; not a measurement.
{"formula": "BeSiP2", "space_group": "I-42d", "property": "electric field gradients and quadrupole couplings", "method": {"name": "r²SCAN", "program": "dft", "known_error": "In our tests on 74 crystals, 83 quadrupole couplings of various elements lay typically 10% from the measured ones, and within 25% four times in five, though small ones can be far off."}, "notes": ["The gradients are for atoms at rest. Vzz is the tensor's principal value of largest size.", "The remaining notes are on the crystal's structure and ground state.", "The gap in r²SCAN is typically 20 to 30% too narrow, by our tests."], "values": {"sites": {"Be": {"Vzz_1e21_V_per_m2": 0.0}, "Si": {"Vzz_1e21_V_per_m2": 0.078, "asymmetry": 0.0}, "P": {"Vzz_1e21_V_per_m2": -6.57, "asymmetry": 0.79}}}, "structure": {"cell": {"a": 5.116, "c": 10.201}, "sites": [["Be", "4a", 0, 0, 0], ["Si", "4b", 0, 0, 0.5], ["P", "8d", 0.2366, 0.25, 0.125]], "relaxed_in": "r²SCAN", "starting_structure": "a calculated one from the Alexandria database"}, "ground_state": {"method": "r²SCAN", "program": "dft", "energy_above_hull_meV_per_atom": 0, "magnetic_order": "none"}, "notes_on_the_results": {"notes": ["At Be, Vzz is under 0.005 in size, and is counted as zero."]}, "run_times": {"this_property": ["r²SCAN single point with electric field gradients (8 atoms, 288 k-points): 6 s on 4 vCPUs (Intel Xeon)."]}}